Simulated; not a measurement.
{"film": "amorphous InGaZnO₄ of low density (4.75 g/cm³)", "defect": "one H in an oxygen vacancy", "method": "Plane-wave PAW DFT in VASP 6.6.1, with the potentials In_d, Ga_d_GW, Zn, O and H, at 450 eV, in a periodic amorphous cell of about 72 metal atoms, made self-consistent at the one k-point (¼, ¼, ¼). Each run begins with a rough one in PBEsol, which in a charged cell gives a BRMIX warning, as it starts from neutral atoms. Every run is a single point at a structure that r²SCAN relaxed in our DFT code, in a cell that a learned potential had quenched. A defect's structure is a minimum from a search about one site. It needn't be the lowest there, nor its charge the stable one. The cell has one defect for about 100 O, and a uniform background cancels any charge. Its O are matched to the perfect film's by the least movement, which also names any vacant site, and a distance from the defect is from the nearest of that site and its H. r²SCAN and LAK are meta-GGAs, and HSE06 is a screened hybrid. A quadrupole coupling, as NMR sees it, is C_Q = eQV_zz/h, where V_zz is the largest principal value in size of the electric field gradient at the nucleus, with the atoms at rest and no spin. η is that tensor's asymmetry, from 0 to 1, and near 1 the sign of C_Q means little. Q is 2.85783 for ²H, −25.58 for ¹⁷O, 772 for ¹¹⁵In, 107 for ⁷¹Ga and 122 for ⁶⁷Zn, in mb (Pyykkö, Mol. Phys. 116, 1328, 2018), the last good to 8%. The cores are frozen, so their polarisation is left out. The atoms described are any H, any hydroxyl's O, the nearest metal to any H on metal and, where electrons are trapped, the nearby metal or pair of metals whose spheres gain most s electrons in r²SCAN. Beside an H, those must also match the metals that hold the electrons in our DFT code. If that leaves no O or no metal, the most changed one is added, which is that within 4 Å whose 1s level the defect moves most, up or down. In, Ga and Zn count as bonded to O within 2.65, 2.35 and 2.5 Å, and to H within 2.45, 2.2 and 2.25, and H to O within 1.3.", "film's_making": "The film is modelled by 8 cubic, periodic and stoichiometric cells of 168 atoms, with no surface and no hydrogen of their own. A learned potential cooled each from a melt, at 10 K/ps from 1,900 to 700 K, in a swollen box that it then released, which left it less dense, with wider voids. r²SCAN relaxed the cells to zero pressure, though a cube keeps a shear stress of about 1 GPa, and aged them: it put a vacancy (neutral, and +2) or a proton at each O, or a hydride beside each metal atom, relaxed, undid that and relaxed again, and kept any form that was over 0.04 eV lower with no O–O or metal–metal bond. A wider search can still find lower ones. A sputtered or ALD film isn't made so, and its structure may differ.", "known_errors": "Against PySCF's r²SCAN with all electrons in 11 small molecules, the gradients at In, Ga and Zn were on average 10 to 12% too small with the usual potentials, and 2 to 4% with semicore ones, which free the next s and p shells. With either they were about 4% too small at O, and 3% too large at H. In four cells of amorphous InGaZnO₄, semicore potentials raised In's by 10%, Ga's by 9% and Zn's by 4%. No value here is corrected for that. In five defects' cells with the usual potentials, a cutoff of 600 eV or four k-points moved an element's in r²SCAN by under 1% on average. No larger cell was tried, and no second code has repeated a film.", "lab_check": "Against seven measured couplings of Zn, Ga and O in crystalline oxides and hydroxides, r²SCAN's median miss was 20%, which misses our bar of 15%, LAK's 20% and HSE06's 18%. r²SCAN's were 20 to 26% too small at three Ga, 43% at the one Zn, and up to 17% too large at three O. With semicore potentials, which we tried afterwards, its median miss was 18%. We found none at In or H, or in a film.", "series": "Quadrupole couplings: single H atoms in oxygen vacancies in amorphous InGaZnO₄ of low density (4.75 g/cm³)", "cell": {"name": "cell 7, site 149", "atoms_with_no_defect": "In24 Ga24 Zn24 O96", "side_Å": 13.74, "film's_density_g/cm³": 4.75}, "charge": "+1", "hydrogen_is": "H on metal", "metals_about_the_vacant_site_in_the_perfect_film": "InGaZn", "atoms_within_4_Å_of_the_defect_or_described_below,_by_their_numbers_in_this_cell,_xyz_in_Å": "the vacant site: 0.14 0.45 -0.15; H 167: 0.00 0.00 0.00; Zn 57: -0.29 -0.26 1.69; In 15: -0.14 -1.04 -1.43; O 88: 1.87 2.45 -0.02; O 121: 0.15 1.44 2.36; O 117: -2.20 -0.68 1.95; O 128: 0.20 -2.99 -0.77; O 155: 0.39 -0.15 -3.18; O 160: 0.38 -1.93 2.49; Ga 28: 0.91 3.66 -0.89; O 98: 0.23 3.11 -2.47; O 104: -1.76 -1.51 -2.66; In 19: 1.94 2.55 2.10; Zn 69: 0.66 -3.37 1.10; O 142: -0.69 4.33 -0.25", "nuclei": [{"nucleus": "²H of atom 167", "is": "an H on metal", "neighbours_(and_how_many_O_each_metal_has)": "Zn at 1.74 Å (3 O), In at 1.77 Å (3 O); nearest O at 2.77 and 3.02 Å", "C_Q_MHz": {"r²SCAN": 0.073, "LAK": 0.076, "HSE06": 0.075}, "η": {"r²SCAN": 0.2, "LAK": 0.2, "HSE06": 0.2}}, {"nucleus": "¹⁷O of atom 128", "is": "the most changed O within 4 Å", "neighbours_(and_how_many_O_each_metal_has)": "Zn at 1.96 Å (4 O), Zn at 2.03 Å (4 O), In at 2.08 Å (3 O), Zn at 2.22 Å (5 O)", "from_the_defect_Å": 3.09, "in_the_perfect_film": "Zn at 1.98 Å (4 O), Zn at 2.04 Å (4 O), In at 2.07 Å (4 O), Zn at 2.15 Å (4 O)", "moved_from_there_Å": 0.1, "in_the_perfect_film_in_r²SCAN": {"C_Q_MHz": -2.95, "η": 0.95}, "C_Q_MHz": {"r²SCAN": 2.76, "LAK": -2.5, "HSE06": 2.91}, "η": {"r²SCAN": 0.95, "LAK": 0.98, "HSE06": 0.95}}, {"nucleus": "⁶⁷Zn of atom 57", "is": "the nearest metal to an H on metal", "neighbours": "O at 1.88, 1.97 and 1.98 Å; H at 1.74 Å; nearest metal In at 2.99 Å", "from_the_defect_Å": 1.74, "in_the_perfect_film": "O at 1.92, 1.96, 1.99 and 2.04 Å; nearest metal In at 3.04 Å", "moved_from_there_Å": 0.13, "in_the_perfect_film_in_r²SCAN": {"C_Q_MHz": -15.7, "η": 0.82}, "C_Q_MHz": {"r²SCAN": -19.3, "LAK": -19.4, "HSE06": -20.2}, "η": {"r²SCAN": 0.84, "LAK": 0.81, "HSE06": 0.77}}], "other_atoms_within_4_Å": {"columns": "the atom (and its neighbours), its distance from the defect in Å, C_Q in MHz in the perfect film in r²SCAN, the same here in r²SCAN, LAK and HSE06, and η here in r²SCAN", "rows": ["In 15 (3 O and 1 H, was 4 O) 1.77 364 373 364 392 0.49", "O 88 (InGaZn, was InGaZn2) 2.65 -3.24 -3.35 -3.11 -3.50 0.94", "O 121 (InGaZn) 2.70 5.14 5.07 4.62 5.30 0.06", "O 117 (In3Zn) 3.02 2.61 2.43 2.17 2.61 0.81", "O 155 (In3Ga) 3.10 -3.37 -3.82 -3.59 -3.99 0.54", "O 160 (In2Zn2) 3.17 -1.39 1.47 1.37 1.56 0.81", "Ga 28 (4 O) 3.38 9.3 -26.0 -26.1 -27.2 0.83", "O 98 (InGaZn) 3.53 5.07 5.28 4.92 5.49 0.72", "O 104 (InGa2) 3.53 4.35 4.36 4.04 4.56 0.17", "In 19 (5 O) 3.56 134 107 107 113 0.90", "Zn 69 (4 O) 3.60 13.4 17.5 17.9 18.0 0.56", "O 142 (InGaZn) 3.97 -4.69 -5.89 -5.43 -6.14 0.34"]}, "run_times": ["r²SCAN ground state, with core levels and field gradients, in VASP, 2 runs (168 atoms): 931 to 1,008 s each on 16 vCPUs (AMD EPYC, Intel Xeon).", "LAK ground state, with core levels and field gradients, in VASP (168 atoms): 1,114 s on 16 vCPUs (AMD EPYC).", "HSE06 ground state, with core levels and field gradients, in VASP (168 atoms): 3,830 s on 16 vCPUs (AMD EPYC)."]}